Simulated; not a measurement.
{"formula": "Ag3InHfTe4", "space_group": "P-43m", "property": "relaxed structure and formation energy", "method": {"name": "r²SCAN+rVV10", "program": "dft"}, "notes": ["A learned potential took the relaxation's first steps, and DFT finished it. No distortion of lower symmetry was looked for, except any that an order of spins or orbitals brings, so the crystal may be unstable against one.", "The values with spin–orbit coupling rest on a further run, with no atom moved. All the others leave it out.", "The hull is built from a list of measured and predicted phases of these elements, in the same method. Most of those were relaxed by a learned potential and then loosely by DFT, which in a few left the potential's cell as it was.", "In our tests the cohesive energies of 22 transition metals missed by 0.4 eV per atom on average, and a compound carries its elements' errors in proportion.", "Our list of phases has no other structure of this formula, so none was compared.", "r²SCAN+rVV10 puts Cu's and Ag's filled d levels too high, so such a compound's gap is typically 0.6 to 1.1 eV too narrow, and can close."], "caution": "Some of these results are doubtful; see the notes after them.", "values": {"formation_energy_eV_per_atom": -0.284, "energy_above_hull_meV_per_atom": 187, "cohesive_energy_eV_per_atom": 3.49, "band_gap_eV": 1.66, "gap_is_direct": true, "least_direct_gap_eV": 1.66, "density_g_per_cm3": 6.13, "volume_Å3_per_atom": 33.92, "magnetic_order": "none", "formation_energy_with_spin_orbit_eV_per_atom": -0.277, "band_gap_with_spin_orbit_eV": 1.63, "least_direct_gap_with_spin_orbit_eV": 1.63, "dimensions_of_bonding": 3, "is_polar": false, "nearest_neighbours_Å": {"Hf–Te": 2.72, "Ag–Te": 2.86, "In–Te": 3.11}, "neighbours": {"Ag": "4 Te at 2.86 Å and 2 Hf at 3.37 Å [AgTe₄ tetrahedron, angles 102 to 113°]", "In": "4 Te at 3.11 Å [InTe₄ tetrahedron]", "Hf": "4 Te at 2.72 Å and 6 Ag at 3.37 Å [HfTe₄ tetrahedron]", "Te": "1 Hf at 2.72 Å, 3 Ag at 2.86 Å and 1 In at 3.11 Å"}, "lowest_mixture_of_other_formulas": [{"formula": "AgInTe2", "space_group": "I-42d", "share_of_atoms": 0.444, "formation_energy_eV_per_atom": -0.325, "structure_is_from": "the Materials Project"}, {"formula": "HfTe2", "space_group": "P-3m1", "share_of_atoms": 0.333, "formation_energy_eV_per_atom": -0.981, "structure_is_from": "the Materials Project"}, {"formula": "Ag", "share_of_atoms": 0.222}], "energy_above_that_mixture_meV_per_atom": 187}, "structure": {"cell": {"a": 6.733}, "sites": [["Ag", "3c", 0, 0.5, 0.5], ["In", "1a", 0, 0, 0], ["Hf", "1b", 0.5, 0.5, 0.5], ["Te", "4e", 0.2669, 0.2669, 0.2669]], "relaxed_in": "r²SCAN+rVV10", "before_relaxation": {"source": "a calculated one from the Open Quantum Materials Database", "space_group": "P-43m", "cell": {"a": 6.776}, "sites": [["Ag", "3c", 0, 0.5, 0.5], ["In", "1a", 0, 0, 0], ["Hf", "1b", 0.5, 0.5, 0.5], ["Te", "4e", 0.2669, 0.2669, 0.2669]]}}, "notes_on_the_results": {"notes": ["In a separate calculation of its elastic constants at 0 K, a strain lowered the structure's energy, so it came out mechanically unstable. These values are for it undistorted.", "Through its 4 Te, Ag shares edges with 2 Hf, and corners with 8 Ag (Ag–Te–Ag 113°) and 4 In. Through its 4 Te, In shares corners with 12 Ag and 4 Hf. Through its 4 Te, Hf shares edges with 6 Ag, and corners with 4 In.", "The formation energy is relative to fcc Ag, fcc In, hcp Hf and trigonal Te.", "No moments survive from a start with parallel spins.", "The band gap is direct, at X."], "on_the_method": {"known_error": "On compounds with a large volume per atom in our tests, it missed measured formation enthalpies by 0.06 eV per atom and volumes by 1.7% on average. Its competing phases and elements may have used any of our builds. Put on one zero, their energies agreed within 0.13 meV per atom in nine of ten, but about one magnetic run in fifty ended in another state."}}, "run_times": {"relaxation_and_ground_state": ["The learned potential PET-MAD, first guess at the structure, which DFT may not use (9 atoms): 10 s on 4 vCPUs (Intel Xeon).", "r²SCAN+rVV10 single point, 3 runs (9 atoms): from 7 s (3×3×3 k-mesh) to 16 s (128 k-points) on 4 vCPUs (AMD EPYC), summing to 38 s.", "r²SCAN+rVV10 relaxation (9 atoms, 32 k-points, 4 steps): 14 s on 4 vCPUs (AMD EPYC).", "r²SCAN+rVV10 single point with band energies, 2 runs (9 atoms, 32 k-points): 10 s (bands at 4 k-points) and 13 s (bands at 19 k-points) on 4 vCPUs (AMD EPYC).", "r²SCAN+rVV10+SOC single point with band energies (9 atoms, 3×3×3 k-mesh, bands at 10 k-points): 12 s on 16 vCPUs (AMD EPYC).", "Together these used 8.9 vCPU-minutes."]}}